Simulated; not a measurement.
{"material": "IrSn on c-BN(110)", "family": "contacts to nitride semiconductors", "design": {"semiconductor": "c-BN", "face": "(110)", "contact": "IrSn"}, "name": "IrSn on c-BN(110)", "semiconductor": "c-BN", "semiconductor_face": "(110)", "contact": "IrSn", "contact_structure": "relaxed from COD 1522618", "contact_space_group": "P6_3/mmc", "spin": "none, so any magnetic order is left out", "terminating_element": null, "segregated_element": null, "method": "Periodic cells of alternating semiconductor and contact, each with two interfaces and its own orientation of the contact, which takes the strain. The learned potential PET-MAD chose each cell's endings and arrangement. Our DFT code then relaxed all but the semiconductor's middle in r²SCAN (PAW, 480 eV). A barrier joins r²SCAN's Fermi level to the bulk's HSE06 band edges through the electrostatic potential in that middle, with spin–orbit coupling in the valence edge. It and the interface energy are means of the cell's two interfaces. The interface energy is against the bulk semiconductor and the strained contact, whose strain energy is the learned potential's, at the chemical potentials given, which are in the middle of any range that is left free, and against the pure element for any added atoms. That with no reservoir has each cell at the potentials that favour it least, of those that the two crystals allow. A relaxation has settled once its forces are under 0.12 eV/Å and the next step promises under 0.03 eV, or once they are under 0.35 eV/Å and two steps have gained under 0.03 eV.", "check_against_measurements": {"summary": "This method failed its comparison with measurements on such contacts. Against published electron barriers of 13 contacts on GaN and AlN, it was 1.16 eV off (root mean square), though studies of n-type and p-type layers differ by more than that among themselves. Within one study, the difference between two contacts was 1.00 eV off, which is worse than the 0.42 eV of predicting none. AlGaN₂, BN, most compounds and interface energies are unchecked. That comparison came before the search was made to favour stoichiometric faces, and a rerun of most of its cases was still worse than predicting none. The calculated gaps of GaN and AlN are 3.15 and 5.61 eV, against a measured 3.43 (Liu et al., MRS Proceedings) and 6.02 (Physical Review B 82, 075208, 2010). So these values are this method's, and aren't known to be a real contact's.", "properties": {}}, "notes": ["with one cell, the barrier is that of the arrangement found, and another search could give a different one", "every interface is clean and at 0 K; the search lets the outer 3 to 4 Å of each crystal mix, which for a reactive metal can take up most or all of the contact, as that may be only 11 Å thick", "the search is short and can miss the lowest arrangement, and the barriers have no image lowering or band bending", "the k-mesh is shifted to leave out the zone's centre, so states at a band's very edge aren't sampled; a negative barrier means that the Fermi level lies in the band, and its size is rough", "VASP supplied the band edges' small steps from the k-mesh to the true extrema, and the spin–orbit shift", "in choosing the cells, any more or less N than a stoichiometric face has was priced at whichever end of the semiconductor's range of chemical potentials favours it least"], "electron_barrier_eV": 1.53, "hole_barrier_eV": 4.25, "hse06_band_gap_eV": 5.78, "interface_energy_J_per_m2": 3.62, "interface_energy_with_no_reservoir_J_per_m2": 3.8, "values_are": "means over the cells", "cells_without_a_result": 0, "barrier_standard_error_eV": 0.27, "barrier_standard_error_is": "from the 0.27 eV by which such a contact's cells usually scatter", "chemical_potentials_against_the_elements_eV": {"B": -1.32, "N": -1.32, "Ir": -0.32, "Sn": -0.32}, "cells": [{"contact_face": "(0001)", "contact_strains_percent": [4.6, -3.9], "area_angstrom2": 55.4, "formula": "B96Ir16N96Sn20", "electron_barrier_eV": 1.53, "hole_barrier_eV": 4.25, "interface_energy_J_per_m2": 3.62, "k_mesh": [4, 4, 1], "largest_force_eV_per_angstrom": 0.275, "relaxation_settled": true, "thickest_mixed_layer_angstrom": 0.0, "contact_atoms": 36, "contact_atoms_over_3.6_angstrom_from_the_semiconductors": 28, "structure_from_the_learned_potential": {"lattice_angstrom": [[0.0, 7.227, 0.0], [-7.665, 0.0, 0.0], [-3.892, -1.799, 35.201]], "species": ["Sn", "Sn", "Sn", "Sn", "Ir", "Ir", "Ir", "Ir", "Sn", "Sn", "Sn", "Sn", "N", "N", "N", "N", "N", "N", "B", "B", "B", "B", "B", "B", "N", "N", "N", "N", "N", "N", "B", "B", "B", "B", "B", "B", "N", "N", "N", "N", "N", "N", "B", "B", "B", "B", "B", "B", "B", "B", "N", "B", "B", "B", "N", "N", "N", "N", "N", "B", "N", "N", "N", "N", "N", "B", "B", "N", "B", "B", "B", "B", "N", "N", "N", "N", "N", "N", "B", "B", "B", "B", "B", "B", "N", "N", "N", "N", "N", "N", "B", "B", "B", "B", "B", "B", "N", "N", "N", "N", "N", "N", "B", "B", "B", "B", "B", "B", "N", "N", "N", "N", "N", "N", "B", "B", "B", "B", "B", "B", "N", "N", "N", "N", "N", "N", "B", "B", "B", "B", "B", "B", "N", "N", "N", "N", "N", "N", "B", "B", "B", "B", "B", "B", "B", "B", "B", "B", "B", "B", "N", "N", "N", "N", "N", "N", "B", "B", "N", "N", "B", "N", "B", "B", "N", "N", "B", "N", "B", "B", "B", "B", "B", "B", "N", "N", "N", "N", "N", "N", "B", "B", "B", "B", "B", "B", "N", "N", "N", "N", "N", "N", "B", "B", "B", "B", "B", "B", "N", "N", "N", "N", "N", "N", "Sn", "Sn", "Sn", "Sn", "Ir", "Ir", "Ir", "Ir", "Sn", "Sn", "Sn", "Sn", "Ir", "Ir", "Ir", "Ir", "Sn", "Sn", "Sn", "Sn", "Ir", "Ir", "Ir", "Ir"], "cartesian_positions_angstrom": [[-7.301, 6.028, -14.865], [-5.406, 2.419, -14.862], [-1.553, 2.364, -14.78], [-3.492, 5.98, -14.778], [-3.554, 1.122, -13.367], [-1.497, 4.735, -13.371], [-5.474, 4.731, -13.342], [-7.237, 1.115, -13.348], [-3.463, 3.47, -12.204], [-1.579, 7.083, -12.21], [-5.369, 7.006, -12.043], [-7.348, 3.39, -12.05], [0.012, 2.623, -9.606], [-2.546, 6.236, -9.598], [-5.116, 6.233, -9.604], [-2.562, 2.618, -9.6], [-5.108, 2.611, -9.586], [-0.002, 6.22, -9.578], [-3.82, 5.571, -9.364], [-1.283, 1.958, -9.37], [-6.372, 1.948, -9.35], [-1.276, 5.563, -9.341], [-6.4, 5.56, -9.352], [-3.837, 1.951, -9.351], [-1.278, 4.456, -8.341], [-3.833, 4.468, -8.35], [-6.388, 0.851, -8.344], [-1.275, 0.862, -8.35], [-3.834, 0.85, -8.34], [-6.383, 4.461, -8.347], [-5.108, 3.581, -8.32], [-2.549, -0.022, -8.319], [-2.556, 3.582, -8.319], [-0.002, -0.025, -8.316], [-5.115, -0.019, -8.312], [0.004, 3.595, -8.313], [-2.554, 6.305, -7.032], [0.004, 6.305, -7.025], [-7.666, 2.694, -7.032], [-2.556, 2.693, -7.029], [-5.107, 2.69, -7.027], [-5.109, 6.308, -7.032], [-1.275, 5.409, -6.99], [-3.832, 5.409, -6.997], [-6.385, 5.405, -6.993], [-3.829, 1.798, -6.984], [-6.386, 1.794, -6.991], [-1.28, 1.794, -6.993], [-2.552, 3.605, -5.739], [0.001, -0.014, -5.736], [-6.387, 4.502, -5.747], [-2.555, -0.018, -5.736], [-5.108, 3.602, -5.738], [-7.667, 3.607, -5.737], [-1.279, 0.884, -5.747], [-6.389, 0.886, -5.747], [-3.832, 0.884, -5.748], [-3.833, 4.507, -5.75], [-1.276, 4.506, -5.746], [-5.111, -0.014, -5.731], [-2.555, 2.707, -4.473], [-7.668, 6.318, -4.47], [-5.109, 2.704, -4.472], [-2.554, 6.314, -4.469], [0.002, 2.708, -4.473], [-3.83, 1.802, -4.456], [-1.276, 1.806, -4.459], [-5.11, 6.314, -4.468], [-3.831, 5.415, -4.455], [-6.386, 1.804, -4.46], [-6.389, 5.418, -4.459], [-1.276, 5.415, -4.456], [-1.278, 4.517, -3.194], [-1.278, 0.903, -3.194], [-6.387, 4.517, -3.194], [-6.387, 0.903, -3.194], [-3.832, 4.517, -3.194], [-3.832, 0.903, -3.194], [0.0, 0.0, -3.194], [0.0, 3.613, -3.194], [-5.11, 0.0, -3.194], [-5.11, 3.613, -3.194], [-2.555, 0.0, -3.194], [-2.555, 3.613, -3.194], [0.0, 6.323, -1.916], [0.0, 2.71, -1.916], [-5.11, 6.323, -1.916], [-5.11, 2.71, -1.916], [-2.555, 6.323, -1.916], [-2.555, 2.71, -1.916], [-6.387, 1.807, -1.916], [-6.387, 5.42, -1.916], [-3.832, 1.807, -1.916], [-3.832, 5.42, -1.916], [-1.278, 1.807, -1.916], [-1.278, 5.42, -1.916], [-6.387, 0.903, -0.639], [-6.387, 4.517, -0.639], [-3.832, 0.903, -0.639], [-3.832, 4.517, -0.639], [-1.278, 0.903, -0.639], [-1.278, 4.517, -0.639], [-5.11, 3.613, -0.639], [-5.11, 7.227, -0.639], [-2.555, 3.613, -0.639], [-2.555, 7.227, -0.639], [0.0, 3.613, -0.639], [0.0, 7.227, -0.639], [-5.11, 2.71, 0.639], [-5.11, 6.323, 0.639], [-2.555, 2.71, 0.639], [-2.555, 6.323, 0.639], [-7.665, 2.71, 0.639], [-7.665, 6.323, 0.639], [-3.832, 5.42, 0.639], [-3.832, 1.807, 0.639], [-1.278, 5.42, 0.639], [-1.278, 1.807, 0.639], [-6.387, 5.42, 0.639], [-6.387, 1.807, 0.639], [-3.832, 4.517, 1.916], [-3.832, 0.903, 1.916], [-1.278, 4.517, 1.916], [-1.278, 0.903, 1.916], [-6.387, 4.517, 1.916], [-6.387, 0.903, 1.916], [-2.555, 0.0, 1.916], [-2.555, 3.613, 1.916], [0.0, 0.0, 1.916], [0.0, 3.613, 1.916], [-5.11, 0.0, 1.916], [-5.11, 3.613, 1.916], [-2.555, 6.323, 3.194], [-2.555, 2.71, 3.194], [0.0, 6.323, 3.194], [0.0, 2.71, 3.194], [-5.11, 6.323, 3.194], [-5.11, 2.71, 3.194], [-1.278, 1.807, 3.194], [-1.278, 5.42, 3.194], [-6.387, 1.807, 3.194], [-6.387, 5.42, 3.194], [-3.832, 1.807, 3.194], [-3.832, 5.42, 3.194], [-5.102, 3.612, 4.46], [-2.557, 3.612, 4.458], [-2.554, -0.001, 4.458], [0.0, -0.0, 4.462], [0.005, 3.611, 4.46], [-5.104, -0.004, 4.459], [-6.383, 0.897, 4.473], [-1.279, 0.902, 4.473], [-3.831, 0.901, 4.472], [-6.382, 4.512, 4.472], [-1.277, 4.509, 4.471], [-3.831, 4.517, 4.47], [-1.273, 1.803, 5.734], [-3.825, 1.798, 5.736], [-2.555, 6.312, 5.748], [-5.102, 2.698, 5.75], [-6.381, 1.802, 5.734], [0.005, 6.306, 5.752], [-1.277, 5.411, 5.734], [-6.376, 5.411, 5.737], [-2.551, 2.699, 5.746], [0.005, 2.697, 5.75], [-3.829, 5.413, 5.731], [-5.102, 6.313, 5.75], [0.008, -0.003, 6.99], [-5.1, 3.609, 6.99], [-2.542, -0.004, 6.99], [-2.556, 3.608, 6.986], [0.008, 3.608, 6.992], [-5.104, -0.006, 6.992], [-1.268, 0.896, 7.02], [-6.379, 4.502, 7.026], [-3.824, 0.885, 7.025], [-6.38, 0.892, 7.022], [-1.275, 4.498, 7.024], [-3.828, 4.51, 7.017], [-1.266, 5.4, 8.305], [-1.269, 1.785, 8.317], [-3.824, 1.782, 8.307], [-6.379, 1.785, 8.313], [-6.383, 5.397, 8.314], [-3.827, 5.396, 8.315], [0.007, 6.271, 8.338], [-2.545, 6.266, 8.335], [-5.099, 2.652, 8.336], [-2.551, 2.656, 8.334], [0.009, 2.662, 8.339], [-5.106, 6.274, 8.339], [-5.089, 3.75, 9.344], [0.002, 0.148, 9.34], [-2.556, 3.755, 9.344], [-2.532, 0.141, 9.341], [0.026, 3.763, 9.355], [-5.117, 0.148, 9.356], [-1.269, 0.81, 9.578], [-3.822, 4.421, 9.577], [-6.39, 0.818, 9.589], [-6.361, 4.426, 9.589], [-1.269, 4.427, 9.598], [-3.82, 0.809, 9.598], [-3.564, 1.595, 12.038], [-1.593, 5.209, 12.046], [-5.475, 5.288, 12.191], [-7.351, 1.676, 12.2], [-3.469, 6.545, 13.334], [-1.696, 2.93, 13.336], [-5.381, 2.941, 13.358], [-7.439, 6.552, 13.36], [-7.379, 4.18, 14.771], [-5.443, 0.571, 14.774], [-1.633, 0.615, 14.856], [-3.526, 4.231, 14.858], [-5.464, 2.901, 16.175], [-3.552, 6.542, 16.196], [-1.607, 2.927, 16.196], [-7.359, 6.513, 16.174], [-3.543, 1.652, 17.597], [-1.615, 5.263, 17.594], [-7.36, 1.607, 17.596], [-5.463, 5.222, 17.599], [-5.468, 2.899, 19.015], [-3.549, 6.541, 18.993], [-1.608, 2.928, 18.993], [-7.364, 6.513, 19.016]]}, "structure_relaxed_in_r2scan": {"lattice_angstrom": [[0.0, 7.227, 0.0], [-7.665, 0.0, 0.0], [-3.878, -1.827, 35.202]], "species": ["Sn", "Sn", "Sn", "Sn", "Ir", "Ir", "Ir", "Ir", "Sn", "Sn", "Sn", "Sn", "N", "N", "N", "N", "N", "N", "B", "B", "B", "B", "B", "B", "N", "N", "N", "N", "N", "N", "B", "B", "B", "B", "B", "B", "N", "N", "N", "N", "N", "N", "B", "B", "B", "B", "B", "B", "B", "B", "N", "B", "B", "B", "N", "N", "N", "N", "N", "B", "N", "N", "N", "N", "N", "B", "B", "N", "B", "B", "B", "B", "N", "N", "N", "N", "N", "N", "B", "B", "B", "B", "B", "B", "N", "N", "N", "N", "N", "N", "B", "B", "B", "B", "B", "B", "N", "N", "N", "N", "N", "N", "B", "B", "B", "B", "B", "B", "N", "N", "N", "N", "N", "N", "B", "B", "B", "B", "B", "B", "N", "N", "N", "N", "N", "N", "B", "B", "B", "B", "B", "B", "N", "N", "N", "N", "N", "N", "B", "B", "B", "B", "B", "B", "B", "B", "B", "B", "B", "B", "N", "N", "N", "N", "N", "N", "B", "B", "N", "N", "B", "N", "B", "B", "N", "N", "B", "N", "B", "B", "B", "B", "B", "B", "N", "N", "N", "N", "N", "N", "B", "B", "B", "B", "B", "B", "N", "N", "N", "N", "N", "N", "B", "B", "B", "B", "B", "B", "N", "N", "N", "N", "N", "N", "Sn", "Sn", "Sn", "Sn", "Ir", "Ir", "Ir", "Ir", "Sn", "Sn", "Sn", "Sn", "Ir", "Ir", "Ir", "Ir", "Sn", "Sn", "Sn", "Sn", "Ir", "Ir", "Ir", "Ir"], "cartesian_positions_angstrom": [[-7.314, 6.102, -14.867], [-5.403, 2.49, -14.866], [-1.55, 2.435, -14.769], [-3.5, 6.048, -14.768], [-3.55, 1.182, -13.347], [-1.501, 4.795, -13.348], [-5.489, 4.821, -13.322], [-7.226, 1.207, -13.324], [-3.487, 3.56, -12.239], [-1.563, 7.174, -12.238], [-5.38, 7.097, -12.077], [-7.338, 3.482, -12.078], [0.005, 2.658, -9.579], [-2.551, 6.265, -9.568], [-5.112, 6.271, -9.579], [-2.557, 2.652, -9.569], [-5.108, 2.648, -9.563], [-0.001, 6.26, -9.562], [-3.824, 5.585, -9.388], [-1.283, 1.972, -9.39], [-6.376, 1.969, -9.376], [-1.275, 5.586, -9.371], [-6.397, 5.583, -9.378], [-3.834, 1.973, -9.373], [-1.277, 4.494, -8.33], [-3.832, 4.5, -8.333], [-6.388, 0.883, -8.33], [-1.276, 0.887, -8.333], [-3.831, 0.881, -8.33], [-6.385, 4.497, -8.329], [-5.108, 3.614, -8.35], [-2.554, 0.0, -8.349], [-2.554, 3.613, -8.349], [-0.001, 0.001, -8.349], [-5.109, 0.005, -8.341], [0.001, 3.617, -8.342], [-2.554, 6.324, -7.02], [0.002, 6.325, -7.018], [-7.664, 2.712, -7.025], [-2.555, 2.711, -7.021], [-5.11, 2.712, -7.018], [-5.11, 6.326, -7.025], [-1.276, 5.426, -7.011], [-3.832, 5.424, -7.014], [-6.388, 5.424, -7.011], [-3.832, 1.812, -7.01], [-6.386, 1.811, -7.01], [-1.278, 1.81, -7.013], [-2.555, 3.61, -5.748], [-0.001, -0.001, -5.747], [-6.388, 4.515, -5.75], [-2.554, -0.003, -5.748], [-5.108, 3.613, -5.747], [-7.666, 3.611, -5.748], [-1.278, 0.903, -5.749], [-6.387, 0.902, -5.749], [-3.831, 0.902, -5.749], [-3.831, 4.516, -5.75], [-1.278, 4.515, -5.751], [-5.108, -0.001, -5.748], [-2.555, 2.709, -4.471], [-7.664, 6.323, -4.47], [-5.11, 2.71, -4.471], [-2.555, 6.323, -4.47], [0.001, 2.709, -4.471], [-3.833, 1.807, -4.467], [-1.277, 1.807, -4.467], [-5.11, 6.323, -4.472], [-3.832, 5.42, -4.468], [-6.387, 1.807, -4.467], [-6.387, 5.419, -4.468], [-1.277, 5.42, -4.468], [-1.278, 4.517, -3.194], [-1.278, 0.903, -3.194], [-6.387, 4.517, -3.194], [-6.387, 0.903, -3.194], [-3.832, 4.517, -3.194], [-3.832, 0.903, -3.194], [0.0, 0.0, -3.194], [0.0, 3.613, -3.194], [-5.11, 0.0, -3.194], [-5.11, 3.613, -3.194], [-2.555, 0.0, -3.194], [-2.555, 3.613, -3.194], [0.0, 6.323, -1.916], [0.0, 2.71, -1.916], [-5.11, 6.323, -1.916], [-5.11, 2.71, -1.916], [-2.555, 6.323, -1.916], [-2.555, 2.71, -1.916], [-6.387, 1.807, -1.916], [-6.387, 5.42, -1.916], [-3.832, 1.807, -1.916], [-3.832, 5.42, -1.916], [-1.278, 1.807, -1.916], [-1.278, 5.42, -1.916], [-6.387, 0.903, -0.639], [-6.387, 4.517, -0.639], [-3.832, 0.903, -0.639], [-3.832, 4.517, -0.639], [-1.278, 0.903, -0.639], [-1.278, 4.517, -0.639], [-5.11, 3.613, -0.639], [-5.11, 7.227, -0.639], [-2.555, 3.613, -0.639], [-2.555, 7.227, -0.639], [0.0, 3.613, -0.639], [0.0, 7.227, -0.639], [-5.11, 2.71, 0.639], [-5.11, 6.323, 0.639], [-2.555, 2.71, 0.639], [-2.555, 6.323, 0.639], [-7.665, 2.71, 0.639], [-7.665, 6.323, 0.639], [-3.832, 5.42, 0.639], [-3.832, 1.807, 0.639], [-1.278, 5.42, 0.639], [-1.278, 1.807, 0.639], [-6.387, 5.42, 0.639], [-6.387, 1.807, 0.639], [-3.832, 4.517, 1.916], [-3.832, 0.903, 1.916], [-1.278, 4.517, 1.916], [-1.278, 0.903, 1.916], [-6.387, 4.517, 1.916], [-6.387, 0.903, 1.916], [-2.555, 0.0, 1.916], [-2.555, 3.613, 1.916], [0.0, 0.0, 1.916], [0.0, 3.613, 1.916], [-5.11, 0.0, 1.916], [-5.11, 3.613, 1.916], [-2.555, 6.323, 3.194], [-2.555, 2.71, 3.194], [0.0, 6.323, 3.194], [0.0, 2.71, 3.194], [-5.11, 6.323, 3.194], [-5.11, 2.71, 3.194], [-1.278, 1.807, 3.194], [-1.278, 5.42, 3.194], [-6.387, 1.807, 3.194], [-6.387, 5.42, 3.194], [-3.832, 1.807, 3.194], [-3.832, 5.42, 3.194], [-5.109, 3.611, 4.468], [-2.555, 3.611, 4.468], [-2.554, -0.002, 4.469], [0.001, -0.002, 4.468], [0.001, 3.612, 4.469], [-5.109, -0.002, 4.469], [-6.387, 0.9, 4.469], [-1.277, 0.9, 4.468], [-3.831, 0.9, 4.47], [-6.386, 4.513, 4.468], [-1.278, 4.513, 4.469], [-3.832, 4.514, 4.469], [-1.274, 1.799, 5.747], [-3.831, 1.801, 5.746], [-2.554, 6.317, 5.75], [-5.11, 2.701, 5.748], [-6.389, 1.799, 5.747], [0.002, 6.314, 5.747], [-1.276, 5.413, 5.746], [-6.384, 5.412, 5.747], [-2.553, 2.703, 5.748], [0.001, 2.706, 5.751], [-3.832, 5.412, 5.748], [-5.108, 6.318, 5.751], [0.002, 0.002, 7.004], [-5.107, 3.615, 7.005], [-2.551, 0.003, 7.008], [-2.555, 3.615, 7.007], [0.003, 3.616, 7.013], [-5.11, 0.002, 7.012], [-1.274, 0.902, 7.022], [-6.383, 4.515, 7.023], [-3.83, 0.902, 7.024], [-6.388, 0.902, 7.023], [-1.277, 4.515, 7.025], [-3.831, 4.516, 7.023], [-1.274, 5.424, 8.338], [-1.274, 1.81, 8.349], [-3.83, 1.811, 8.338], [-6.384, 1.81, 8.346], [-6.386, 5.423, 8.346], [-3.831, 5.424, 8.349], [0.002, 6.303, 8.328], [-2.552, 6.305, 8.329], [-5.107, 2.69, 8.329], [-2.552, 2.692, 8.329], [0.002, 2.695, 8.332], [-5.108, 6.308, 8.332], [-5.105, 3.781, 9.371], [0.001, 0.168, 9.37], [-2.563, 3.777, 9.377], [-2.542, 0.163, 9.377], [0.01, 3.779, 9.388], [-5.114, 0.165, 9.388], [-1.274, 0.842, 9.56], [-3.831, 4.456, 9.561], [-6.387, 0.848, 9.565], [-6.382, 4.462, 9.567], [-1.278, 4.466, 9.578], [-3.827, 0.853, 9.579], [-3.55, 1.663, 12.076], [-1.593, 5.276, 12.077], [-5.443, 5.353, 12.237], [-7.365, 1.74, 12.238], [-3.441, 6.614, 13.322], [-1.703, 2.999, 13.322], [-5.378, 2.974, 13.348], [-7.429, 6.586, 13.348], [-7.379, 4.224, 14.768], [-5.429, 0.612, 14.769], [-1.616, 0.665, 14.867], [-3.526, 4.278, 14.867], [-5.477, 2.944, 16.171], [-3.546, 6.584, 16.205], [-1.596, 2.971, 16.205], [-7.331, 6.556, 16.171], [-3.548, 1.699, 17.601], [-1.595, 5.312, 17.601], [-7.354, 1.635, 17.602], [-5.454, 5.249, 17.604], [-5.476, 2.941, 19.034], [-3.545, 6.583, 18.999], [-1.598, 2.97, 18.999], [-7.333, 6.554, 19.034]]}}], "notes_on_the_results": {"notes": ["the search could add or remove atoms at the chemical potentials given, as if from a reservoir, and the interface energy includes what that gained; had the two crystals been their only source, with pure elements left over, the same cells would give 3.80 J/m², or less if those elements reacted in turn"]}, "run_times": ["structure search with the learned potential PET-MAD (228 atoms): 724 s on 16 vCPUs (AMD EPYC).", "r²SCAN relaxation in our DFT code (228 atoms): 488 s on 16 vCPUs (Intel Xeon).", "r²SCAN single point in our DFT code (228 atoms): 1,288 s on 16 vCPUs (Intel Xeon)."]}